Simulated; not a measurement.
{"what": "Modifying a surface, as before an etch: OH replaced by Cl, on a rearranged form of hydroxylated β-Ga₂O₃(010), with terminal OH and bridging OH", "coverage": "1 exchange in the cell, which is 0.7 per nm², or 1/2 for each (1×1) cell of the unreconstructed face", "series": "The coverage changes, through 1, 3, 7 and 10 in the cell.", "method": "Plane-wave PAW DFT in our DFT code, with a smooth cutoff centred on 570 eV, a Γ-centred 2×2 mesh, a dipole correction, and Gaussian smearing of 0.02 eV, extrapolated to zero. Slabs and gases were relaxed in r²SCAN+rVV10. RPBE, rev-vdW-DF2 and HSE06 are single points on the r²SCAN+rVV10 structures and lattice, and of those only rev-vdW-DF2 has dispersion. The cell keeps the untreated lattice, so a modified layer can be strained. Energies have no zero-point, thermal or spin–orbit terms, and none is a barrier. Each slab's energy had a search for lower electronic states, spin-polarised ones included (a lighter one in HSE06). Each gas is the lowest of a few shapes, in each functional's own lowest spin, which needn't be the measured ground state.", "starting_surface": "Ga₄₈H₃₂O₈₈, over 137.4 Å². The slab was cut from the bulk crystal, with 6 planes, of which the lowest 2 are held. Water was split on it, at places that were sought with the learned potential PET-MAD and ranked in r²SCAN+rVV10. Its back has the same ending, which is held too. All that, and any count in its name, describes the surface as it was first made. A further search with nothing added, on learned potentials and then in DFT, found a rearranged form, which is the start here. Its energy against the first, in eV a cell, is -0.88 in r²SCAN+rVV10, +0.19 in RPBE and -0.45 in rev-vdW-DF2. Back bonds broken: 10 Ga–O. New ones: 11 Ga–O. It has 6 fewer OH and 3 more H₂O. Atoms other than H, N, O, S and halogens that lie over 1.2 Å from the first places that they best match: 7 Ga (up to 1.9 Å). A real surface needn't have this form.", "search": "Basin hopping with short anneals, on the learned potentials PET-MAD-XS and PET-MAD-S (1.6), which have no spin, tried 4,783 structures, with the added atoms on the surface, in its bonds and beneath it. The lowest from a search that began on the surface as it was first made was a start and a candidate too. The lowest structures with other added elements were also tried here, first on a learned potential. The surface's own atoms could move, but none was added or lost beyond the exchange, which fixes only the net composition. A structure didn't count if a molecule had come off (but for a hydride that hydrogen bonds hold), if two like added atoms had bonded, if one lay among the held atoms, or if it stood over 6 Å above the starting top. DFT calculated 17 of them and relaxed 15, with PET-MAD-S choosing the optimiser's steps. The lowest in this cell needn't be the real surface's form, nor one that it can reach.", "known_errors": "This surface's values haven't been checked against measurements. On elemental metals, r²SCAN+rVV10 overbound 14 measured adatoms by a mean 12% of their bonds (0.41 eV), and RPBE erred by 5%. Against nine measured enthalpies of reactions among main-group gases, the bare electronic energies were off by a mean 2% (0.16 eV) in r²SCAN+rVV10, 8% in RPBE, 5% in rev-vdW-DF2 and 2% in HSE06. Against four of tungsten's fluorides, which also lack spin–orbit coupling, r²SCAN+rVV10 overbound by a mean 7% (0.9 eV). Removal energies haven't been checked against measurements, and aren't etch rates. They can jump by several eV between coverages, with how well the hole heals. Of about 1,600 whose remaining atoms another calculation also reached, a fifth were over 10% lower with the rest in its lowest known form. RPBE's removal energies can be far below the others'. In one test each on Si, TiN and HfO₂, relaxing the slabs in RPBE at its own volume raised them by 1, 5 and 19% (up to 0.65 eV), which closed under a fifth of that difference. A second search, twice as hard and from another seed, ended over 0.05 eV a cell above or below the first in 3 of 78 plain overlayers, and in 33 of 76 rebuilt layers. Those 33 differed by a median 3% of the mean reaction energy (0.04 eV), and four by over 10%. On the same structures and one k-point, VASP differed from our DFT code by a mean 0.7% in both 173 reaction energies (0.01 eV) and 100 removal energies (0.03 eV).", "lowest_structure_in_r²SCAN+rVV10": "The added atoms lie on the surface, and break none of its back bonds.", "reaction_energies_eV (negative is downhill)": [{"reaction": "OH(surface) + HCl(g) → Cl(surface) + H₂O(g)", "mean_from_the_starting_surface": {"r²SCAN+rVV10": -0.47, "RPBE": -0.42, "rev-vdW-DF2": -0.41, "HSE06": -0.47}, "methods_on_its_sign": "they agree"}, {"reaction": "OH(surface) + 1/2 Cl₂(g) → Cl(surface) + 1/2 O₂(g) + 1/2 H₂(g)", "mean_from_the_starting_surface": {"r²SCAN+rVV10": 1.05, "RPBE": 1.04, "rev-vdW-DF2": 1.15, "HSE06": 1.17}, "methods_on_its_sign": "they agree"}], "the_modified_layer": {"about": "All in r²SCAN+rVV10, as means over each group. For the surface's own atoms, two numbers are the values before and after the modification. Bonds are judged by distance. A back bond joins two of the starting surface's atoms, other than H and terminal groups, and counts as broken once it's 25% longer or another atom has gone into it. ICOHP (more negative for a stronger covalent bond, and not a bond energy) and the bond order ICOBI come from our DFT code's own, still provisional projection, and compare only between bonds of the same elements. Bader's charges are left out where their basins are in doubt. Löwdin's depend on the projection, and show only trends.", "added_atoms": [{"atoms": "1 Cl, bonded to 1 Ga", "height_over_those_Å": 1.85, "Bader_charge_e": -0.64, "Löwdin_charge_e": -0.3, "Cl–Ga": {"length_Å": 2.224, "ICOHP_eV": -6.1, "ICOBI": 0.74}}], "lowest_and_highest_added_atom_over_the_starting_top_Å": [-0.29, -0.29], "mean_distance_to_the_nearest_like_added_atom_Å": {"Cl": 11.59}, "the_surface's_atoms": [{"atoms": "1 Ga, bonded to 1 Cl of the added atoms", "rise_Å": 0.05, "Bader_charge_e": [1.96, 1.89], "change_of_Löwdin_charge_e": -0.13, "back_bonds_an_atom": {"before": 3.0, "kept": 3.0}, "kept_back_bonds": {"to": "O", "length_Å": [1.83, 1.826], "ICOHP_eV": [-6.27, -6.26], "ICOBI": [0.652, 0.657]}}], "broken_back_bonds_in_the_cell": 0}, "levels_eV": {"about": "The edges are the highest filled and lowest empty levels on the mesh, from the vacuum over the top face. The whole slab's are often states of its untreated back, so the upper half's take only levels with a third or more of their weight above about the starting slab's middle, and can jump by 1 eV or more as a level crosses that share. They are a thin slab's, which may be surface states, and aren't the bulk's ionisation energy or electron affinity.", "edges": {"r²SCAN+rVV10": {"before": {"whole_slab": [-6.31, -2.84], "upper_half": [-6.39, -2.84]}, "after": {"whole_slab": [-6.71, -3.23], "upper_half": [-6.79, -3.23]}}, "HSE06": {"before": {"whole_slab": [-7.13, -2.46], "upper_half": [-7.17, -2.46]}, "after": {"whole_slab": [-7.54, -2.85], "upper_half": [-7.58, -2.85]}}}, "rise_of_the_vacuum_level_over_the_held_atoms'_potential": {"r²SCAN+rVV10": 0.41, "RPBE": 0.4, "rev-vdW-DF2": 0.39, "HSE06": 0.41}}, "other_structures": {"others_that_r²SCAN+rVV10_relaxed_to_within_0.01_to_0.2_eV_a_cell": 5, "some_with_other_sites_or_bonds (which needn't be the next lowest)": [{"r²SCAN+rVV10_energy_above_this_one_eV_a_cell": 0.19, "added_atoms": "1 Cl bonded to 1 Ga. Broken bonds of the surface's own: 2. New ones: 1."}]}, "structure": {"about": "Relaxed in r²SCAN+rVV10, in Cartesian Å, and without its 104 deepest atoms.", "cell": [[11.595, 0.0, 0.0], [-2.913, 11.854, 0.0], [0.0, 0.0, 31.0]], "added": ["Cl 10.14 4.11 13.48"], "others": ["H 7.20 11.15 13.55", "H 1.49 0.65 13.52", "H 7.25 0.75 13.51", "H 1.44 11.03 13.49", "O 4.32 11.78 13.01", "O 10.14 0.09 13.00", "O -1.48 11.69 13.00", "H -1.93 8.81 13.00", "O -1.47 7.95 12.99", "O 1.41 11.85 12.99", "O 4.18 4.17 12.93", "O 4.59 7.67 12.91", "H 3.73 7.16 12.82", "H 5.03 4.68 12.77", "H 9.42 7.27 12.68", "H 3.52 4.84 12.59", "H 5.22 6.97 12.52", "H -0.39 5.62 12.41", "H 1.83 6.00 12.09", "H 6.89 5.93 12.04", "H 8.91 5.43 11.93", "O 2.77 6.15 11.90", "O 5.94 5.72 11.87", "O 8.54 6.32 11.84", "Ga 5.79 0.00 11.74", "Ga 11.58 0.02 11.72", "Ga 8.68 0.01 11.71", "Ga -0.04 11.74 11.70", "O 0.10 6.08 11.69", "Ga 10.06 2.88 11.63", "O 5.94 9.97 11.57", "O 5.79 1.93 11.57", "O 2.75 1.83 11.56", "O 8.56 1.90 11.55", "O 2.89 9.90 11.55", "O 8.65 9.90 11.55", "O 0.01 1.92 11.54", "Ga 4.22 2.84 11.51", "O 0.14 9.80 11.51", "Ga 4.46 8.99 11.51", "Ga -0.23 8.01 11.44", "H -2.10 9.70 11.11", "O -1.46 11.85 10.29", "O 1.41 11.78 10.28", "O 7.24 0.06 10.28", "O 7.22 11.80 10.28", "Ga 7.17 2.10 10.21", "Ga 1.39 2.07 10.21", "O 10.08 4.08 10.21", "Ga 2.82 6.83 10.17", "Ga 7.26 9.80 10.15", "Ga 1.56 9.82 10.15", "Ga 5.88 4.99 10.15", "O 1.26 7.88 10.13", "Ga 8.59 6.98 10.10", "O 4.31 4.03 10.09", "Ga 0.08 4.96 10.09", "O 4.34 7.84 10.07", "O 1.59 3.97 10.07", "O 7.39 3.97 10.03", "O -1.40 7.89 10.01", "O 7.06 7.93 10.00"]}, "run_times": ["r²SCAN+rVV10 relaxation of the starting surface in our DFT code, with other functionals' single points, 2 runs (168 atoms): 1,103 to 1,606 s each on 16 vCPUs (AMD EPYC, Intel Xeon Platinum 8488C).", "r²SCAN+rVV10 relaxations of a gas in our DFT code, with other functionals' single points, 5 runs (2 to 3 atoms): 29 to 800 s each on 8 vCPUs (AMD EPYC).", "relaxations with the treatment undone, on the learned potential PET-MAD-S (1.6): 725 s on 16 vCPUs (AMD EPYC 9755).", "HSE06 single points in our DFT code, from r²SCAN+rVV10's states, 2 runs (167 to 168 atoms): 57 to 64 s each on one H100.", "basin hopping on the learned potentials PET-MAD-XS and PET-MAD-S (1.6), 2 runs (167 atoms): 2,343 to 2,858 s each on 16 vCPUs (Intel Xeon).", "r²SCAN+rVV10 relaxations of a coverage's candidates in our DFT code, with other functionals' single points (167 atoms): 5,034 s on 16 vCPUs (AMD EPYC 9755).", "relaxations with a learned potential, and not DFT, 2 runs (167 atoms): 2 s each on one shared H100.", "a look for atoms to remove, on the learned potential PET-MAD-S (1.6): 1 s on 16 vCPUs (AMD EPYC 9755)."]}